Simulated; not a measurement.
{"formula": "Lu4Zr3O12", "space_group": "P-1", "property": "band gap", "method": {"name": "HSE06, without phonons or spin–orbit coupling, but for the values that name the coupling", "program": "dft", "known_error": "In our tests on crystals other than halides to which it gave 4 to 6 eV, HSE06 missed 14 measured band gaps by 0.4 eV on average, nearly always too narrow, and 28 edges of absorption by as much, either way."}, "notes": ["HSE06's band edges were sought on its k-mesh, at points where the ground state's bands lie at or near their edges, and where its own levels pointed to a narrower gap. So a place that symmetry doesn't fix is usually taken from those bands, and is only rough.", "The change that spin–orbit coupling makes to the gap is from HSE06 made self-consistent with it.", "Coordinates of k are in the reciprocal axes of the conventional cell."], "structure": {"cell": {"a": 6.292, "b": 6.35, "c": 12.623, "alpha": 99.37, "beta": 99.32, "gamma": 99.41}, "sites": [["Lu", "2i", 0.1103, 0.1357, 0.403], ["Lu", "2i", 0.1888, 0.3908, 0.6817], ["Lu", "2i", 0.2001, 0.389, 0.1814], ["Lu", "2i", 0.3588, 0.6901, 0.9466], ["Zr", "2i", 0.1087, 0.1436, 0.9059], ["Zr", "2i", 0.3545, 0.6778, 0.4462], ["Zr", "2i", 0.4931, 0.9944, 0.7481], ["O", "2i", 0.0695, 0.8297, 0.9623], ["O", "2i", 0.0717, 0.4174, 0.8415], ["O", "2i", 0.0868, 0.8198, 0.4624], ["O", "2i", 0.0883, 0.4303, 0.3417], ["O", "2i", 0.179, 0.058, 0.7141], ["O", "2i", 0.1817, 0.0413, 0.2044], ["O", "2i", 0.3154, 0.4108, 0.0318], ["O", "2i", 0.3257, 0.425, 0.5353], ["O", "2i", 0.4214, 0.6909, 0.2897], ["O", "2i", 0.4245, 0.6806, 0.7787], ["O", "2i", 0.4281, 0.0808, 0.9075], ["O", "2i", 0.4613, 0.1023, 0.4114]], "relaxed_in": "r²SCAN", "starting_structure": "a calculated one from the Materials Project"}, "values": {"band_gap_eV": 5.9, "gap_type": "indirect, but nearly direct", "valence_top_at": "zone-boundary point k = (0.5, 0, −0.5)", "conduction_bottom_at": "near k = (0.13, 0.02, 0.29)", "least_direct_gap_eV": 5.91, "least_direct_gap_at": "Γ", "band_gap_with_spin_orbit_eV": 5.88, "valence_top_with_spin_orbit_at": "Γ", "least_direct_gap_with_spin_orbit_eV": 5.89}, "ground_state": {"method": "r²SCAN", "program": "dft", "energy_above_hull_meV_per_atom": 0, "band_gap_eV": 4.57, "magnetic_order": "none"}, "run_times": {"this_property": ["HSE06 single point with band energies, 2 runs (38 atoms): 59 s (8 k-points, bands at 8 k-points) and 95 s (18 k-points, bands at 10 k-points) on 16 vCPUs (AMD EPYC).", "r²SCAN+SOC single point with band energies (38 atoms, 18 k-points, with a search for the band edges over many further k-points): 57 s on 16 vCPUs (AMD EPYC).", "HSE06+SOC single point with band energies (38 atoms, 8 k-points, bands at 4 k-points): 4.0 min on 32 vCPUs (AMD EPYC).", "Together these used 3.0 vCPU-hours."]}}